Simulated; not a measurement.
{"formula": "La3Bi", "space_group": "Pm-3m", "property": "plasma frequency and Fermi velocity", "method": {"name": "r²SCAN+rVV10", "program": "The DFT code and BoltzTraP2 26.3.1", "known_error": "In our tests on 28 metals, its plasma frequencies missed the measured ones by 13% in the median and were mostly too high, most of all in the magnets Fe and FeSn, at 1.7 and 2.6 times the measured."}, "notes": ["BoltzTraP2 interpolated the bands from 385 irreducible k-points. The sums over the Fermi surface are at 300 K, without spin–orbit coupling. The plasma frequency is Drude's, unscreened. All electrons are taken to have one mean free path λ, which isn't calculated. Correlations that make electrons heavier are left out."], "structure": {"cell": {"a": 5.032}, "sites": [["La", "3c", 0, 0.5, 0.5], ["Bi", "1a", 0, 0, 0]], "relaxed_in": "r²SCAN+rVV10", "starting_structure": "a calculated one from the Alexandria database"}, "values": {"plasma_frequency_eV": 4.76, "rms_fermi_velocity_1e5_m_per_s": 4.94, "resistivity_times_mean_free_path_1e-16_ohm_m2": 11.3}, "ground_state": {"method": "r²SCAN+rVV10", "program": "dft", "energy_above_hull_meV_per_atom": 66, "magnetic_order": "none"}, "notes_on_the_results": {"notes": ["On their own k-mesh, these sums have 1.14 states per eV and atom at the Fermi level."]}, "run_times": {"this_property": ["r²SCAN+rVV10 single point with band energies, 3 runs (4 atoms, 500 k-points): from 7 s (bands at 70 k-points) to 12 s (bands at 168 k-points) on 4 vCPUs (AMD EPYC), summing to 28 s.", "r²SCAN+rVV10 single point with band energies, 4 runs (4 atoms, 500 k-points): from 7 s to 9 s (both of those: bands at 320 k-points) on 16 vCPUs, summing to 31 s.", "BoltzTraP2, band interpolation and Boltzmann transport, 4 runs (4 atoms, 6 bands): from 4 s (35 irreducible k-points) to 7 s (385 irreducible k-points) on 4 vCPUs (AMD EPYC), summing to 21 s.", "Together these used 12 vCPU-minutes."]}}